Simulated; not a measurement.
{"formula": "RuRh", "space_group": "P-3m1", "property": "plasma frequency and Fermi velocity", "method": {"name": "r²SCAN", "program": "The DFT code and BoltzTraP2 26.3.1", "known_error": "In our tests on 28 metals, its plasma frequencies missed the measured ones by 13% in the median and were mostly too high, most of all in the magnets Fe and FeSn, at 1.7 and 2.6 times the measured."}, "notes": ["BoltzTraP2 interpolated the bands from 449 irreducible k-points. The sums over the Fermi surface are at 300 K, without spin–orbit coupling. The plasma frequency is Drude's, unscreened. All electrons are taken to have one mean free path λ, which isn't calculated. Correlations that make electrons heavier are left out."], "caution": "The crystal's structure or ground state is in some doubt; see the notes after the results.", "values": {"plasma_frequency_eV": 7.41, "rms_fermi_velocity_1e5_m_per_s": 5.23, "resistivity_times_mean_free_path_1e-16_ohm_m2": 5.2, "lowest_plasma_frequency_eV": 6.01, "highest_plasma_frequency_eV": 8.02, "resistivity_times_mean_free_path_along_best_axis_1e-16_ohm_m2": 4.47, "resistivity_times_mean_free_path_along_worst_axis_1e-16_ohm_m2": 7.77}, "structure": {"cell": {"a": 2.706, "c": 8.592}, "sites": [["Ru", "2d", "1/3", "2/3", 0.1202], ["Rh", "2d", "1/3", "2/3", 0.6304]], "relaxed_in": "r²SCAN", "starting_structure": "a calculated one from the Alexandria database"}, "ground_state": {"method": "r²SCAN", "program": "dft", "energy_above_hull_meV_per_atom": 0, "magnetic_order": "none"}, "notes_on_the_results": {"notes": ["The plasma frequency is 8.02 eV in the ab plane and 6.01 along c, with a root mean square of 7.41. On their own k-mesh, these sums have 1.05 states per eV and atom at the Fermi level.", "The resistivity times λ is 4.47 × 10⁻¹⁶ Ω m² in the ab plane and 7.77 along c, with a harmonic mean of 5.20.", "The remaining notes are on the crystal's structure and ground state.", "Learned potentials relaxed some other structures of this formula and put them higher, and DFT didn't calculate them, so one may still be lower."]}, "run_times": {"this_property": ["r²SCAN single point with band energies, 3 runs (4 atoms, 972 k-points): from 15 s (bands at 180 k-points) to 29 s (bands at 320 k-points) on 4 vCPUs (Intel Xeon), summing to 63 s.", "BoltzTraP2, band interpolation and Boltzmann transport, 2 runs (4 atoms, 10 bands): 14 s (180 irreducible k-points) and 17 s (449 irreducible k-points) on 4 vCPUs (AMD EPYC).", "Together these used 6.3 vCPU-minutes."]}}